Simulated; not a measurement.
{"material": "amorphous La₀.₆Be₀.₄O₁.₃ on GaSb", "family": "amorphous insulators on silicon, germanium and other cubic channels", "design": {"channel": "GaSb", "host": "La", "guest": "Be", "share": 0.4, "nitrogen": 0}, "what": "one periodic stack of amorphous La₀.₆Be₀.₄O₁.₃ and GaSb(001), with two interfaces", "formula": "Be28Ga48La42O103Sb40", "method": "A stack is periodic, with two abrupt interfaces on GaSb(001), and has no native oxide, interlayer, hydrogen or fixed charge. Both of the channel's faces end in Ga. The insulator has just enough extra anions to take the electrons of the faces' cut bonds. The insulator was melted and quenched between the faces by the learned potential PET-MAD, with every mass set to 25 u, under restraints that keep the channel whole, its back bonds free of anions, the anions apart and the film unpolarised. Then r²SCAN relaxed it for up to about eight steps at one k-point, with the channel's inner planes held, and lined up the two sides by the potentials at their atoms. The insulator's edges are medians over 6 cells of the glass alone, which PET-MAD quenched and r²SCAN relaxed. They are from PBE0 with 1/ε∞ of exact exchange, in one snapshot of PET-MAD's zero-point and 300 K vibrations. The channel's edges are HSE06's at r²SCAN's lattice, with the valence edge raised as spin–orbit coupling raises r²SCAN's. The code is our DFT code, but for the channel's lattice and spin–orbit shift and the glass's ε∞, which are VASP's.", "check_against_measurements": {"summary": "This method failed its check, against internal photoemission from one group on 12 channels and photoemission from seven groups on silicon. Between channels, a change in the insulator's conduction edge over the channel's valence edge was 0.68 eV off (root mean square), where 0.5 was allowed and predicting no change gives 0.70. A change of insulator was 0.69 eV off for electrons, against 0.64, and 0.87 for holes, against 0.92. Without silica, both were about twice as far off as predicting no change. Against internal photoemission, the conduction edges of insulators other than silica lay 0.5 eV too low on silicon, on average, and 0.5 eV too high on germanium. Barriers for holes were 0.7 eV too high on average, and Al₂O₃'s and HfO₂'s on silicon 0.9 to 2.3 eV too high. Nine of the alloy channels weren't compared, SiGe among them. The channel's gap, which the barrier for electrons subtracts, is unchecked, as are the density, the permittivity and the bonds.", "properties": {}}, "caveats": ["The potential feels no long-range field, and it sets where the ions near the interface end up, and so the interface's dipole. Melting eight pairs again in r²SCAN moved their mean barriers by up to 0.7 eV, and the standard errors leave that out.", "A stack has a gap if r²SCAN gives it over 0.3 eV at its one k-point. The others are averaged in, and the mean is unsound if they are the majority.", "By our own rule, a cell is partly crystallised if its cations' strongest Bragg peak is over half a perfect crystal's. Glassy ones have 0.15 to 0.4 of it, and some lie between.", "The hybrid's gaps of these glasses can miss those of real films by about 2 eV either way. Silica's is 9.9 eV against a measured 8.9 (Afanas'ev and Stesmans, 2000)."], "this_stack": {"electron_barrier_ev": 2.475, "hole_barrier_ev": 2.755, "r2scan_gap_at_one_k_point_ev": 1.174}, "mean_of_all_stacks": {"electron_barrier_ev": 2.536, "hole_barrier_ev": 2.693, "percent_with_a_gap": 80.0}, "partly_crystallised": false, "strongest_bragg_peak_of_the_cations": 0.121, "mean_atom_of_the_channel_faces": {"bonds_to_insulator_anions": 2.125, "bonds_to_insulator_cations": 0.062, "bonds_along_the_face": 0.0, "share_with_under_four_bonds": 0.0}, "largest_force_left_ev_angstrom": 0.154, "quench_ps": 14.1, "structure_from_learned_potential": {"lattice_angstrom": [[12.272, 0.0, 0.0], [0.0, 12.272, 0.0], [0.0, 0.0, 33.505]], "sites_fractional": [["Ga", 0.9915, 0.9818, 0.4596], ["Ga", 0.277, 0.2701, 0.4514], ["Ga", 0.024, 0.5252, 0.4607], ["Ga", 0.22, 0.7224, 0.4643], ["Ga", 0.5384, 0.0425, 0.4538], ["Ga", 0.7429, 0.2336, 0.4555], ["Ga", 0.4661, 0.4709, 0.4641], ["Ga", 0.7996, 0.779, 0.4597], ["Sb", 0.1257, 0.3807, 0.4136], ["Sb", 0.3828, 0.1275, 0.4069], ["Sb", 0.126, 0.8681, 0.4118], ["Sb", 0.369, 0.6209, 0.4178], ["Sb", 0.6229, 0.3798, 0.4156], ["Sb", 0.8834, 0.1225, 0.4131], ["Sb", 0.6344, 0.8745, 0.4171], ["Sb", 0.8806, 0.6248, 0.4125], ["Ga", 0.0014, 0.2517, 0.3671], ["Ga", 0.2477, 0.9972, 0.3656], ["Ga", 0.9998, 0.7487, 0.3651], ["Ga", 0.2515, 0.5025, 0.3668], ["Ga", 0.5084, 0.2593, 0.3649], ["Ga", 0.7523, 0.9997, 0.3675], ["Ga", 0.5002, 0.7497, 0.3701], ["Ga", 0.7477, 0.5012, 0.3676], ["Sb", 0.125, 0.125, 0.3205], ["Sb", 0.375, 0.375, 0.3205], ["Sb", 0.125, 0.625, 0.3205], ["Sb", 0.375, 0.875, 0.3205], ["Sb", 0.625, 0.125, 0.3205], ["Sb", 0.875, 0.375, 0.3205], ["Sb", 0.625, 0.625, 0.3205], ["Sb", 0.875, 0.875, 0.3205], ["Ga", 0.0, 0.0, 0.2747], ["Ga", 0.25, 0.25, 0.2747], ["Ga", 0.0, 0.5, 0.2747], ["Ga", 0.25, 0.75, 0.2747], ["Ga", 0.5, 0.0, 0.2747], ["Ga", 0.75, 0.25, 0.2747], ["Ga", 0.5, 0.5, 0.2747], ["Ga", 0.75, 0.75, 0.2747], ["Sb", 0.125, 0.375, 0.2289], ["Sb", 0.375, 0.125, 0.2289], ["Sb", 0.125, 0.875, 0.2289], ["Sb", 0.375, 0.625, 0.2289], ["Sb", 0.625, 0.375, 0.2289], ["Sb", 0.875, 0.125, 0.2289], ["Sb", 0.625, 0.875, 0.2289], ["Sb", 0.875, 0.625, 0.2289], ["Ga", 0.0, 0.25, 0.1831], ["Ga", 0.25, 0.0, 0.1831], ["Ga", 0.0, 0.75, 0.1831], ["Ga", 0.25, 0.5, 0.1831], ["Ga", 0.5, 0.25, 0.1831], ["Ga", 0.75, 0.0, 0.1831], ["Ga", 0.5, 0.75, 0.1831], ["Ga", 0.75, 0.5, 0.1831], ["Sb", 0.125, 0.125, 0.1374], ["Sb", 0.375, 0.375, 0.1374], ["Sb", 0.125, 0.625, 0.1374], ["Sb", 0.375, 0.875, 0.1374], ["Sb", 0.625, 0.125, 0.1374], ["Sb", 0.875, 0.375, 0.1374], ["Sb", 0.625, 0.625, 0.1374], ["Sb", 0.875, 0.875, 0.1374], ["Ga", 0.9973, 0.0045, 0.0909], ["Ga", 0.2528, 0.246, 0.0906], ["Ga", 0.0007, 0.503, 0.0917], ["Ga", 0.2509, 0.7472, 0.09], ["Ga", 0.5022, 0.0014, 0.0899], ["Ga", 0.7514, 0.2466, 0.091], ["Ga", 0.5043, 0.4964, 0.0895], ["Ga", 0.7412, 0.7573, 0.0906], ["Sb", 0.1345, 0.3863, 0.0465], ["Sb", 0.3879, 0.1331, 0.0425], ["Sb", 0.1286, 0.8799, 0.0445], ["Sb", 0.3864, 0.6292, 0.0421], ["Sb", 0.6213, 0.3605, 0.0422], ["Sb", 0.8645, 0.1158, 0.0443], ["Sb", 0.6366, 0.8917, 0.0394], ["Sb", 0.865, 0.6259, 0.0457], ["Ga", 0.988, 0.2636, 0.0096], ["Ga", 0.2916, 0.9835, 0.9973], ["Ga", 0.9744, 0.7698, 0.0033], ["Ga", 0.2847, 0.4826, 0.9962], ["Ga", 0.53, 0.2287, 0.9808], ["Ga", 0.7425, 0.0143, 0.9753], ["Ga", 0.4905, 0.7834, 0.996], ["Ga", 0.7702, 0.4699, 0.0007], ["O", 0.453, 0.1067, 0.6635], ["O", 0.782, 0.2958, 0.5038], ["La", 0.0157, 0.0825, 0.792], ["Be", 0.3367, 0.2864, 0.5225], ["O", 0.9756, 0.8983, 0.788], ["O", 0.3629, 0.3839, 0.9668], ["La", 0.0218, 0.484, 0.9447], ["O", 0.7326, 0.4188, 0.8765], ["O", 0.9469, 0.2309, 0.8951], ["Be", 0.3444, 0.5876, 0.6673], ["O", 0.8672, 0.4884, 0.6011], ["O", 0.1062, 0.3769, 0.8963], ["O", 0.377, 0.3412, 0.8877], ["O", 0.5497, 0.7336, 0.949], ["O", 0.5498, 0.3865, 0.6927], ["O", 0.4622, 0.9965, 0.4983], ["O", 0.5666, 0.4488, 0.7953], ["Be", 0.8784, 0.5989, 0.7183], ["O", 0.0828, 0.017, 0.5005], ["O", 0.1996, 0.1251, 0.6185], ["Be", 0.4409, 0.3938, 0.9288], ["Be", 0.1674, 0.5876, 0.6125], ["La", 0.0954, 0.0371, 0.6732], ["O", 0.9622, 0.0287, 0.8646], ["O", 0.8096, 0.4321, 0.7858], ["Be", 0.5069, 0.6371, 0.5319], ["O", 0.9035, 0.7651, 0.8934], ["O", 0.4626, 0.8948, 0.6054], ["La", 0.5541, 0.0481, 0.9041], ["O", 0.6629, 0.1936, 0.8836], ["O", 0.681, 0.0132, 0.844], ["O", 0.0981, 0.6474, 0.4812], ["Be", 0.9107, 0.1426, 0.8647], ["O", 0.3616, 0.2876, 0.7693], ["La", 0.9144, 0.3739, 0.8422], ["La", 0.0836, 0.7401, 0.6727], ["La", 0.7168, 0.3728, 0.6415], ["O", 0.5697, 0.3447, 0.9424], ["O", 0.7619, 0.695, 0.5893], ["O", 0.4971, 0.5079, 0.9133], ["Be", 0.1405, 0.4868, 0.7921], ["Be", 0.762, 0.5325, 0.8962], ["O", 0.2454, 0.0378, 0.715], ["La", 0.6131, 0.256, 0.5376], ["O", 0.8369, 0.178, 0.8304], ["La", 0.5248, 0.9181, 0.6771], ["O", 0.1363, 0.8846, 0.6272], ["La", 0.3288, 0.2136, 0.7059], ["La", 0.8264, 0.8204, 0.7348], ["O", 0.6486, 0.1371, 0.9699], ["O", 0.247, 0.3492, 0.553], ["O", 0.3624, 0.3372, 0.6448], ["La", 0.5806, 0.5971, 0.7096], ["O", 0.1541, 0.2562, 0.6871], ["Be", 0.1689, 0.2631, 0.5336], ["O", 0.1009, 0.8548, 0.9158], ["La", 0.7095, 0.5995, 0.8058], ["O", 0.7151, 0.5177, 0.9493], ["O", 0.9218, 0.4827, 0.7194], ["O", 0.8883, 0.3766, 0.9822], ["O", 0.1925, 0.5809, 0.7687], ["O", 0.4225, 0.6412, 0.5676], ["O", 0.5998, 0.0986, 0.5777], ["La", 0.9091, 0.3482, 0.5498], ["O", 0.0759, 0.2129, 0.9699], ["O", 0.4488, 0.5316, 0.6465], ["O", 0.5382, 0.739, 0.6722], ["O", 0.6265, 0.2065, 0.8079], ["La", 0.5802, 0.0246, 0.7854], ["O", 0.9717, 0.4849, 0.5101], ["O", 0.3714, 0.6003, 0.8373], ["Be", 0.4767, 0.7745, 0.7789], ["O", 0.8786, 0.8994, 0.481], ["O", 0.7503, 0.8841, 0.5531], ["O", 0.3775, 0.3537, 0.4815], ["O", 0.2539, 0.6367, 0.6408], ["O", 0.9567, 0.2738, 0.6332], ["Be", 0.6841, 0.1432, 0.6069], ["O", 0.4732, 0.8937, 0.7493], ["Be", 0.5996, 0.4694, 0.9373], ["Be", 0.8059, 0.6037, 0.6193], ["O", 0.5942, 0.1336, 0.7229], ["La", 0.2687, 0.2289, 0.8268], ["La", 0.2716, 0.9881, 0.4897], ["O", 0.2248, 0.4227, 0.8176], ["O", 0.7834, 0.2156, 0.5915], ["O", 0.2432, 0.2037, 0.5016], ["O", 0.8487, 0.0913, 0.9484], ["La", 0.2805, 0.9076, 0.7631], ["La", 0.5742, 0.668, 0.6115], ["La", 0.0518, 0.712, 0.7887], ["La", 0.7433, 0.7457, 0.9415], ["O", 0.7482, 0.9802, 0.7597], ["O", 0.1658, 0.157, 0.8889], ["O", 0.6913, 0.6426, 0.8814], ["Be", 0.5637, 0.1517, 0.6784], ["O", 0.3671, 0.8604, 0.979], ["La", 0.8531, 0.8656, 0.62], ["O", 0.4474, 0.8064, 0.8284], ["La", 0.4919, 0.6876, 0.8836], ["La", 0.9872, 0.6615, 0.5424], ["O", 0.8144, 0.7252, 0.5117], ["O", 0.2289, 0.0262, 0.9503], ["La", 0.3761, 0.4936, 0.778], ["O", 0.9119, 0.86, 0.9649], ["Be", 0.3415, 0.7258, 0.8191], ["O", 0.0219, 0.6849, 0.958], ["Be", 0.454, 0.4104, 0.6631], ["Be", 0.9658, 0.5383, 0.6245], ["Be", 0.9146, 0.4715, 0.7649], ["O", 0.6607, 0.1648, 0.6504], ["La", 0.0774, 0.0212, 0.5699], ["O", 0.9507, 0.8889, 0.6834], ["O", 0.5913, 0.3895, 0.5894], ["Be", 0.7114, 0.1475, 0.8404], ["O", 0.0841, 0.4991, 0.626], ["La", 0.565, 0.3431, 0.8567], ["O", 0.926, 0.6553, 0.6368], ["O", 0.761, 0.631, 0.7303], ["O", 0.9602, 0.8543, 0.5576], ["La", 0.6541, 0.3166, 0.7523], ["La", 0.9762, 0.3094, 0.7018], ["O", 0.202, 0.0457, 0.8087], ["Be", 0.958, 0.6547, 0.8809], ["O", 0.6317, 0.143, 0.4765], ["La", 0.4115, 0.4445, 0.579], ["O", 0.1473, 0.6566, 0.5756], ["O", 0.5752, 0.6936, 0.7722], ["O", 0.0655, 0.246, 0.8289], ["O", 0.2685, 0.983, 0.5573], ["O", 0.2779, 0.7074, 0.8976], ["La", 0.2114, 0.7424, 0.9578], ["Be", 0.9874, 0.7989, 0.9283], ["Be", 0.2682, 0.6657, 0.7418], ["O", 0.1857, 0.7689, 0.7304], ["Be", 0.8594, 0.8643, 0.5277], ["O", 0.8969, 0.5464, 0.893], ["O", 0.5079, 0.5226, 0.5128], ["Be", 0.727, 0.7422, 0.5465], ["O", 0.844, 0.7299, 0.8044], ["La", 0.1559, 0.3105, 0.6193], ["La", 0.3815, 0.1004, 0.5972], ["O", 0.2712, 0.8007, 0.5069], ["O", 0.7042, 0.564, 0.6482], ["O", 0.7138, 0.9176, 0.6687], ["O", 0.203, 0.5447, 0.9546], ["O", 0.014, 0.4826, 0.7931], ["O", 0.2189, 0.7912, 0.8293], ["O", 0.0638, 0.2335, 0.5546], ["La", 0.8403, 0.8935, 0.8417], ["La", 0.2626, 0.2211, 0.944], ["O", 0.3982, 0.0686, 0.8607], ["O", 0.0784, 0.6502, 0.8651], ["O", 0.3566, 0.719, 0.7719], ["O", 0.4276, 0.2459, 0.5512], ["O", 0.6883, 0.9221, 0.9349], ["Be", 0.8909, 0.1778, 0.6154], ["Be", 0.0766, 0.2516, 0.8793], ["La", 0.7728, 0.2595, 0.9342], ["La", 0.2575, 0.5004, 0.8816], ["La", 0.2472, 0.9711, 0.8724], ["Be", 0.1783, 0.7304, 0.8679], ["O", 0.9697, 0.1251, 0.7239], ["O", 0.5971, 0.7258, 0.5388], ["O", 0.9246, 0.0582, 0.6205], ["O", 0.7877, 0.2794, 0.704], ["La", 0.0248, 0.0474, 0.9355], ["O", 0.9646, 0.6894, 0.7263], ["La", 0.2842, 0.7887, 0.5803], ["O", 0.3471, 0.5864, 0.7129], ["La", 0.5706, 0.9253, 0.5477], ["La", 0.7867, 0.0812, 0.7003], ["O", 0.4398, 0.1542, 0.9459]]}, "structure_after_r2scan": {"lattice_angstrom": [[12.272, 0.0, 0.0], [0.0, 12.272, 0.0], [0.0, 0.0, 33.505]], "sites_fractional": [["Ga", 0.9866, 0.9766, 0.4611], ["Ga", 0.2698, 0.2665, 0.4505], ["Ga", 0.0205, 0.5225, 0.461], ["Ga", 0.2145, 0.7218, 0.4654], ["Ga", 0.5327, 0.0377, 0.4526], ["Ga", 0.7358, 0.2317, 0.4544], ["Ga", 0.4613, 0.4657, 0.4647], ["Ga", 0.7936, 0.7765, 0.4599], ["Sb", 0.122, 0.3802, 0.4133], ["Sb", 0.3787, 0.126, 0.4063], ["Sb", 0.1216, 0.8662, 0.4122], ["Sb", 0.3654, 0.6195, 0.4192], ["Sb", 0.6189, 0.3794, 0.4152], ["Sb", 0.8812, 0.1208, 0.4142], ["Sb", 0.6329, 0.8734, 0.4163], ["Sb", 0.8785, 0.6242, 0.413], ["Ga", 0.9988, 0.2494, 0.3672], ["Ga", 0.2447, 0.9945, 0.3658], ["Ga", 0.9978, 0.7466, 0.3651], ["Ga", 0.2509, 0.5022, 0.3671], ["Ga", 0.5063, 0.2577, 0.3648], ["Ga", 0.7521, 0.9989, 0.3676], ["Ga", 0.498, 0.7472, 0.3705], ["Ga", 0.7467, 0.5006, 0.3678], ["Sb", 0.125, 0.125, 0.3205], ["Sb", 0.375, 0.375, 0.3205], ["Sb", 0.125, 0.625, 0.3205], ["Sb", 0.375, 0.875, 0.3205], ["Sb", 0.625, 0.125, 0.3205], ["Sb", 0.875, 0.375, 0.3205], ["Sb", 0.625, 0.625, 0.3205], ["Sb", 0.875, 0.875, 0.3205], ["Ga", 0.0, 0.0, 0.2747], ["Ga", 0.25, 0.25, 0.2747], ["Ga", 0.0, 0.5, 0.2747], ["Ga", 0.25, 0.75, 0.2747], ["Ga", 0.5, 0.0, 0.2747], ["Ga", 0.75, 0.25, 0.2747], ["Ga", 0.5, 0.5, 0.2747], ["Ga", 0.75, 0.75, 0.2747], ["Sb", 0.125, 0.375, 0.2289], ["Sb", 0.375, 0.125, 0.2289], ["Sb", 0.125, 0.875, 0.2289], ["Sb", 0.375, 0.625, 0.2289], ["Sb", 0.625, 0.375, 0.2289], ["Sb", 0.875, 0.125, 0.2289], ["Sb", 0.625, 0.875, 0.2289], ["Sb", 0.875, 0.625, 0.2289], ["Ga", 0.0, 0.25, 0.1831], ["Ga", 0.25, 0.0, 0.1831], ["Ga", 0.0, 0.75, 0.1831], ["Ga", 0.25, 0.5, 0.1831], ["Ga", 0.5, 0.25, 0.1831], ["Ga", 0.75, 0.0, 0.1831], ["Ga", 0.5, 0.75, 0.1831], ["Ga", 0.75, 0.5, 0.1831], ["Sb", 0.125, 0.125, 0.1374], ["Sb", 0.375, 0.375, 0.1374], ["Sb", 0.125, 0.625, 0.1374], ["Sb", 0.375, 0.875, 0.1374], ["Sb", 0.625, 0.125, 0.1374], ["Sb", 0.875, 0.375, 0.1374], ["Sb", 0.625, 0.625, 0.1374], ["Sb", 0.875, 0.875, 0.1374], ["Ga", 0.9987, 0.0027, 0.0916], ["Ga", 0.2525, 0.2461, 0.0909], ["Ga", 0.9996, 0.5046, 0.0913], ["Ga", 0.2529, 0.7446, 0.0899], ["Ga", 0.5005, 0.0015, 0.0902], ["Ga", 0.7497, 0.2484, 0.0918], ["Ga", 0.5062, 0.4952, 0.0897], ["Ga", 0.7413, 0.7558, 0.0907], ["Sb", 0.1312, 0.3824, 0.0471], ["Sb", 0.3824, 0.1291, 0.0424], ["Sb", 0.128, 0.877, 0.0453], ["Sb", 0.3861, 0.6235, 0.0419], ["Sb", 0.6192, 0.3582, 0.0426], ["Sb", 0.8636, 0.1155, 0.0468], ["Sb", 0.632, 0.8878, 0.0412], ["Sb", 0.8635, 0.6262, 0.0442], ["Ga", 0.9853, 0.2591, 0.0103], ["Ga", 0.2845, 0.9771, 0.9976], ["Ga", 0.979, 0.7678, 0.0018], ["Ga", 0.2813, 0.4739, 0.9974], ["Ga", 0.518, 0.2227, 0.9819], ["Ga", 0.7366, 0.0137, 0.981], ["Ga", 0.4894, 0.7789, 0.9967], ["Ga", 0.7673, 0.4666, 0.0007], ["O", 0.4438, 0.0942, 0.6653], ["O", 0.7749, 0.2893, 0.5034], ["La", 0.0131, 0.0713, 0.7938], ["Be", 0.3272, 0.2832, 0.5213], ["O", 0.9751, 0.8874, 0.7887], ["O", 0.3581, 0.3735, 0.9684], ["La", 0.018, 0.4783, 0.9459], ["O", 0.7218, 0.4159, 0.875], ["O", 0.9381, 0.2211, 0.8957], ["Be", 0.3372, 0.5754, 0.6682], ["O", 0.8574, 0.4836, 0.6], ["O", 0.0989, 0.3671, 0.898], ["O", 0.367, 0.3355, 0.8886], ["O", 0.5473, 0.7336, 0.9489], ["O", 0.5388, 0.3672, 0.6928], ["O", 0.4596, 0.9889, 0.4969], ["O", 0.5558, 0.435, 0.7962], ["Be", 0.8707, 0.5882, 0.7188], ["O", 0.0768, 0.0114, 0.5023], ["O", 0.1867, 0.1198, 0.6198], ["Be", 0.431, 0.3872, 0.9291], ["Be", 0.1581, 0.5824, 0.6128], ["La", 0.0838, 0.027, 0.6744], ["O", 0.9508, 0.0196, 0.8649], ["O", 0.7999, 0.4196, 0.7862], ["Be", 0.4999, 0.6281, 0.5324], ["O", 0.9006, 0.755, 0.8935], ["O", 0.466, 0.8598, 0.608], ["La", 0.5531, 0.0373, 0.9076], ["O", 0.6601, 0.1842, 0.8854], ["O", 0.6747, 0.001, 0.8474], ["O", 0.0942, 0.6436, 0.4819], ["Be", 0.9002, 0.1342, 0.8649], ["O", 0.352, 0.2776, 0.7695], ["La", 0.9044, 0.3657, 0.8431], ["La", 0.0747, 0.7301, 0.6728], ["La", 0.7094, 0.3605, 0.6426], ["O", 0.5612, 0.3356, 0.9428], ["O", 0.7496, 0.6891, 0.5902], ["O", 0.4889, 0.5006, 0.9151], ["Be", 0.13, 0.4775, 0.7917], ["Be", 0.7543, 0.5259, 0.897], ["O", 0.2326, 0.0292, 0.7169], ["La", 0.6076, 0.2439, 0.5377], ["O", 0.8271, 0.1702, 0.8306], ["La", 0.516, 0.9046, 0.68], ["O", 0.1319, 0.8778, 0.6275], ["La", 0.3174, 0.2018, 0.7073], ["La", 0.8178, 0.8069, 0.7346], ["O", 0.6397, 0.1321, 0.9721], ["O", 0.2398, 0.3425, 0.5538], ["O", 0.3557, 0.3167, 0.6424], ["La", 0.5729, 0.5801, 0.7103], ["O", 0.1437, 0.2509, 0.6886], ["Be", 0.1594, 0.2596, 0.5338], ["O", 0.1078, 0.8278, 0.9067], ["La", 0.7008, 0.5863, 0.8071], ["O", 0.7082, 0.5083, 0.9494], ["O", 0.9117, 0.4713, 0.7198], ["O", 0.8846, 0.3709, 0.9829], ["O", 0.1811, 0.5703, 0.7678], ["O", 0.414, 0.6315, 0.5675], ["O", 0.584, 0.0901, 0.5797], ["La", 0.8996, 0.3426, 0.5494], ["O", 0.0708, 0.2009, 0.9712], ["O", 0.4384, 0.515, 0.6472], ["O", 0.5253, 0.7247, 0.6762], ["O", 0.6139, 0.1916, 0.8103], ["La", 0.5645, 0.0082, 0.791], ["O", 0.9666, 0.4783, 0.5097], ["O", 0.3643, 0.5915, 0.8383], ["Be", 0.4655, 0.761, 0.7803], ["O", 0.8713, 0.8965, 0.4818], ["O", 0.7383, 0.8779, 0.5535], ["O", 0.3672, 0.3518, 0.4805], ["O", 0.2475, 0.6242, 0.6411], ["O", 0.9417, 0.2664, 0.6354], ["Be", 0.6718, 0.1327, 0.6084], ["O", 0.4624, 0.8809, 0.7511], ["Be", 0.5913, 0.4609, 0.9386], ["Be", 0.7926, 0.5955, 0.6195], ["O", 0.5832, 0.115, 0.7252], ["La", 0.2583, 0.2271, 0.8282], ["La", 0.2684, 0.9868, 0.4921], ["O", 0.2148, 0.4159, 0.8178], ["O", 0.7713, 0.2043, 0.5922], ["O", 0.233, 0.2022, 0.5008], ["O", 0.8438, 0.0891, 0.9536], ["La", 0.2707, 0.8961, 0.7645], ["La", 0.5604, 0.6677, 0.6127], ["La", 0.0445, 0.7017, 0.7905], ["La", 0.743, 0.7424, 0.9412], ["O", 0.7368, 0.9587, 0.7649], ["O", 0.1592, 0.149, 0.8893], ["O", 0.6862, 0.6376, 0.8822], ["Be", 0.5548, 0.1379, 0.6805], ["O", 0.367, 0.8577, 0.9803], ["La", 0.8419, 0.8567, 0.6209], ["O", 0.4388, 0.798, 0.8292], ["La", 0.4865, 0.6788, 0.8848], ["La", 0.9778, 0.6552, 0.5432], ["O", 0.8056, 0.7225, 0.5121], ["O", 0.2189, 0.0114, 0.95], ["La", 0.3675, 0.4866, 0.7792], ["O", 0.9313, 0.861, 0.9615], ["Be", 0.33, 0.7178, 0.8215], ["O", 0.0241, 0.6786, 0.9577], ["Be", 0.446, 0.3924, 0.662], ["Be", 0.9544, 0.5323, 0.6246], ["Be", 0.9041, 0.4608, 0.7655], ["O", 0.6529, 0.1482, 0.6525], ["La", 0.0714, 0.0118, 0.5718], ["O", 0.9446, 0.878, 0.6833], ["O", 0.5829, 0.3703, 0.5912], ["Be", 0.7032, 0.1373, 0.8421], ["O", 0.0732, 0.4944, 0.6248], ["La", 0.5561, 0.3308, 0.8587], ["O", 0.913, 0.6474, 0.6379], ["O", 0.7533, 0.6197, 0.7313], ["O", 0.9494, 0.8481, 0.5585], ["La", 0.6393, 0.3004, 0.7543], ["La", 0.965, 0.2968, 0.7047], ["O", 0.2, 0.0395, 0.81], ["Be", 0.9518, 0.6426, 0.8814], ["O", 0.6238, 0.1414, 0.4739], ["La", 0.4064, 0.4356, 0.5784], ["O", 0.1332, 0.6594, 0.5786], ["O", 0.562, 0.6763, 0.7737], ["O", 0.0572, 0.2385, 0.8299], ["O", 0.2733, 0.9814, 0.5596], ["O", 0.2809, 0.7009, 0.8998], ["La", 0.2178, 0.7334, 0.9587], ["Be", 0.9919, 0.787, 0.9258], ["Be", 0.2589, 0.6556, 0.7421], ["O", 0.1791, 0.7594, 0.7299], ["Be", 0.8488, 0.8575, 0.5284], ["O", 0.8892, 0.5362, 0.8944], ["O", 0.503, 0.5122, 0.5138], ["Be", 0.716, 0.7362, 0.547], ["O", 0.8386, 0.7162, 0.8052], ["La", 0.143, 0.3046, 0.6206], ["La", 0.3734, 0.1126, 0.6], ["O", 0.2655, 0.7983, 0.5083], ["O", 0.6929, 0.5533, 0.6484], ["O", 0.7072, 0.9016, 0.6724], ["O", 0.2016, 0.5371, 0.9558], ["O", 0.0037, 0.4729, 0.7934], ["O", 0.2105, 0.7838, 0.8319], ["O", 0.0546, 0.23, 0.5552], ["La", 0.8315, 0.8834, 0.8401], ["La", 0.2545, 0.2142, 0.9443], ["O", 0.4078, 0.0498, 0.8602], ["O", 0.0739, 0.6359, 0.8672], ["O", 0.344, 0.7079, 0.7739], ["O", 0.4207, 0.2417, 0.5485], ["O", 0.691, 0.9177, 0.9398], ["Be", 0.8798, 0.1688, 0.6162], ["Be", 0.0679, 0.2435, 0.8805], ["La", 0.7654, 0.2529, 0.9366], ["La", 0.2453, 0.5002, 0.8815], ["La", 0.25, 0.9619, 0.8725], ["Be", 0.1586, 0.7384, 0.8741], ["O", 0.9586, 0.1122, 0.7261], ["O", 0.5884, 0.7174, 0.5382], ["O", 0.9175, 0.0496, 0.6208], ["O", 0.7755, 0.2651, 0.7067], ["La", 0.0157, 0.0399, 0.9352], ["O", 0.9578, 0.6775, 0.727], ["La", 0.2783, 0.7837, 0.5821], ["O", 0.3397, 0.5768, 0.714], ["La", 0.5571, 0.9154, 0.5489], ["La", 0.7743, 0.0683, 0.705], ["O", 0.4312, 0.145, 0.9463]]}, "definitions": "The barrier for holes is the channel's valence edge less the insulator's, and that for electrons is the insulator's conduction edge less the channel's. By our own rule, the glass's valence edge passes over one filled level for every 20 anions, which in oxides usually puts it 0.2 to 0.7 eV under the highest, and with nitrogen can put it further. Its conduction edge passes over up to as many empty levels that are spread over fewer than ten atoms.", "run_times": ["r²SCAN and HSE06 on the channel's crystal in our DFT code (8 atoms): 64 s on 16 vCPUs (AMD EPYC).", "melt, quench and vibrations of the glass with PET-MAD, 6 runs (108 atoms): 2,262 to 2,686 s each on 4 vCPUs (AMD EPYC).", "r²SCAN relaxation of the glass in our DFT code, 6 runs (108 atoms): 210 to 685 s each on 16 vCPUs (AMD EPYC, Intel Xeon).", "levels of the glass in our DFT code, once with HSE06 and twice with dielectric-dependent PBE0, 6 runs (108 atoms): 259 to 440 s each on 16 vCPUs (AMD EPYC, Intel Xeon).", "melt and quench of the insulator on the channel with PET-MAD, 10 runs (261 atoms): 634 to 1,539 s each on 16 vCPUs (AMD EPYC, Intel Xeon).", "r²SCAN relaxation of the stack in our DFT code, 10 runs (261 atoms): 400 to 1,445 s each on 16 vCPUs (AMD EPYC, Intel Xeon)."]}